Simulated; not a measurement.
{"formula": "AlAs", "space_group": "F-43m", "property": "core-level shift in X-ray photoemission", "of": {"line": "As 3d", "reference": "arsenic, in space group 166"}, "method": {"name": "r²SCAN without spin–orbit coupling, with a core electron taken out of one atom in a supercell of 32 atoms, and the valence electrons relaxed (ΔSCF). Our own script subtracts the reference crystal's result", "program": "VASP 6.6.1, with our DFT code and pydefect 0.10.1 for a charged supercell's images", "known_error": "In our tests on 31 lines of mostly covalent crystals with a gap and no oxygen or halogen, it missed the measured shifts by 0.3 eV on average, usually too high, and by about 0.9 in diamond, AlN and ZnS, while in ionic oxides most shifts were about 1 eV too high."}, "notes": ["The hole leaves the supercell charged. The screening part includes a correction of +0.28 eV for its periodic images, with the electrons' permittivity of 8.2 that our DFT code gives in r²SCAN.", "Counted from the valence band's top, as the known error's measurements of such crystals are too, a shift tells as much of that top as of the atom's charge. Counted from the Fermi level, as most spectra are, the line would lie higher by up to that top's real distance from the conduction band. The top is r²SCAN's, whose error differs between kinds of state, so a small shift between two crystals with unlike tops may be the functional's.", "A positive shift is a higher binding energy than the reference's. The initial-state part is from the level's depth in the ground state, and the screening part is positive where the hole is screened less well than in the reference. Satellites, vibrations and surfaces are left out.", "The level's depth is from the crystal's own cell, and the screening part from two runs of the supercell with the same settings, with the hole and without. There the hole's atom is a species of its own, and the others may have softer PAW files.", "The reference was calculated at its measured structure.", "The remaining notes are on the crystal's structure and ground state.", "The gap in r²SCAN is typically 20 to 30% too narrow, by our tests."], "caution": "Some of these results are doubtful; see the notes after them.", "values": {"binding_energy_from_the_valence_band_top_eV": 39.87, "binding_energy_shift_eV": -1.83, "initial_state_part_eV": -2.41, "screening_part_eV": 0.58, "counted_from": "the valence band's top", "reference_counted_from": "the Fermi level"}, "structure": {"cell": {"a": 5.678}, "sites": [["Al", "4a", 0, 0, 0], ["As", "4c", 0.25, 0.25, 0.25]], "relaxed_in": "r²SCAN", "starting_structure": "a measured one from the Crystallography Open Database"}, "ground_state": {"method": "r²SCAN", "program": "our DFT code", "energy_above_hull_meV_per_atom": 0, "magnetic_order": "none"}, "notes_on_the_results": {"notes": ["In the supercell of the reference, arsenic, the hole raises the Fermi level by 0.2 eV, so these energies may all be too low by up to that much."]}, "run_times": {"this_property": ["Our DFT code, r²SCAN DFPT permittivity and Born charges with their ground state (2 atoms, 7×7×7 k-mesh, 7×7×7 k-mesh for the density and further k-points of its own for the field's response): 6 s on 4 vCPUs (AMD EPYC).", "pydefect, image-charge correction: 2 s on 4 vCPUs (AMD EPYC).", "Its runs, timed or not, include those on its reference."]}}